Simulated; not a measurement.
{"step": "Ge–H + H in a bond of the channel → bare Ge + H₂, in a cell of charge −1", "site": "a dangling bond on Ge, backed by two Ge and one O", "place": "0.4 Å into the Ge from interface 2, the lower (001) face of Ge under HfO₂", "stack": "HfO₂ on Ge(001)", "series": ["H that takes the H off one passivated site (at H105, a dangling bond on Ge, backed by two Ge and one O) in a stack of HfO₂ on Ge(001), by that H", "the step X–H + H in a bond of the channel → bare X + H₂, in a cell of charge −1 (X is the site's own atom), at the dangling bonds in a stack of HfO₂ on Ge(001)"], "model": "The clean cell has 215 atoms and is 11.4 × 11.4 Å in the plane. It repeats 15 Å of Ge and 13 Å of amorphous HfO₂, with no vacuum. The cell is a periodic stack of 15 Å of Ge(001), at its own r²SCAN lattice in the plane, and 13 Å of amorphous HfO₂, of about 10.0 g/cm³. The channel's two faces have 24 Ge–O and 4 Ge–H bonds, and 2 Ge–Ge between their own atoms. The film has just enough oxygen to close every shell. The learned potentials NEP89 and PET-MAD melted the film and cooled it over about 160 ps, with restraints that kept the faces' chosen bonds, the layers and a small dipole, and kept it from crystallising. It was chosen from several such quenches for a clean gap and a weak field in the channel, in r²SCAN. r²SCAN made and undid 12 defects in it, to let it settle, and relaxed its atoms and its period. A real interface has many local structures, and this is only one model.", "method": "Plane-wave PAW DFT in our DFT code, with waves that fade out about a cutoff of 510 eV and end at 561, the one k-point (¼, ¼, ¼) and 0.01 eV of Gaussian smearing. A model of springs sketched routes for this step, with its possible partners and the sides from which they meet. A learned potential followed those, and proposed 2 routes. The meta-GGA r²SCAN took a single point at each one's top, and relaxed the ends of each, with all atoms free in a fixed lattice. It ran a climbing-image nudged elastic band of five inner images on 1 of them. The screened hybrid HSE06 then relaxed that route's ends and band again. The values in the double range-separated hybrid HISS are single points on HSE06's structures. A charge's periodic images are removed by this study's own solution of Komsa and Pasquarello's model for layered dielectrics. A band edge is the bulk's in the same functional, lined up by the potential in its layer. Every functional's start, top and end were solved with a search for lower electronic states. This is one step at one site of one model, and another mechanism can be lower. The energies have no vibrations, tunnelling or temperature.", "known_errors": "Against 10 measured activation energies of H₂'s reaction with dangling bonds and of the H's loss, with zero-point terms, HSE06 was 0.35 eV off on average (16% of their size). That missed our marks, but beat predicting no change between like cases. The others' mean misses were: HISS 0.36 eV (17%), r²SCAN 0.39 eV (18%). At the Si and Ge of a channel, its barriers counted from H₂ in the gas were on average 0.33 eV too low (21%), and its energies to free an H atom 0.48 eV too high (18%). Some of the measured barriers count from H₂ dissolved in the oxide, which could move that first error by 0.1 eV (6%) either way. Those are all in Si, SiGe, SiC or SiO₂, and no other material's, passivant's or step's energy was checked. This stack's HSE06 barrier for holes from Ge into amorphous HfO₂, as a mean over its interfaces, is 0.86 eV (32%) under the median of 6 laboratories' measurements, which span 0.6 eV. This stack's HSE06 barrier for electrons from Ge into amorphous HfO₂, as a mean over its interfaces, is 1.05 eV (53%) over the median of 3 laboratories' measurements. In 162 cases drawn at random, a wider search from another seed found a top over 0.1 eV lower in r²SCAN for 11, by up to 1.05 eV (65% of its barrier). In 124 cases, VASP's r²SCAN barrier on the same structures differed by 0.01 eV on average (0.9%). A site alone was relaxed once from the clean stack's structure, with no search for lower forms. ", "notes": ["In HSE06 and r²SCAN H217 starts on Ge2 alone, and not midway in a bond.", "In HSE06 and r²SCAN an atom over 5 Å away moves by over 0.4 Å between the ends, so the energies may include a change in the stack itself.", "In r²SCAN the program warned that an end may lie above its minimum, which would make the barrier from it too low.", "In r²SCAN the path dips at least 0.06 eV under its start on that side of the top, so the barrier from that dip is higher.", "In r²SCAN another route's start, with the reactants placed otherwise, lies 0.19 eV under this one's, so the barrier from there is that much higher.", "In r²SCAN another route's end, with the products placed otherwise, lies 0.28 eV under this one's, so the barrier from there is that much higher.", "The two paths differ in whether O102–Hf162, O130–Hf197, Hf131–O143, Hf145–O151, Hf119–O125, Hf119–O148, Hf119–O190, Hf128–O196, O150–Hf202, O151–Hf177, O111–Hf160, O115–Hf197, O151–Hf166 and O176–Hf199 change, so some of the functionals' spread may come from that."], "conventions": "The reaction energy is the end's less the start's. Each is this route's own local minimum, with the reactants or the products side by side, and their lowest form can lie well under it. Atoms keep their numbers in the clean stack, but for added ones and the site's own H, which follow those, and z runs across the layers. Each near atom is given in one periodic image, so a bond may cross the cell's edge. An IAO charge is an atom's charge in our DFT code's intrinsic atomic orbitals. This thin cell's gap is wider than the bulk's, so it can hold a carrier on atoms that it would leave in a thick layer.", "bonds_in_HSE06": {"broken": ["Ge2–H217", "Ge3–H216", "O102–Hf162", "O103–Hf199", "O130–Hf197", "Hf131–O143", "Hf145–O151"], "formed": ["O111–Hf160", "O115–Hf197", "Hf123–O178", "O151–Hf166", "O176–Hf199", "H216–H217"]}, "barrier_eV": {"HSE06": 0.78, "HISS": 0.93, "r²SCAN": 0.57}, "reverse_barrier_eV": {"HSE06": 1.39, "HISS": 1.54, "r²SCAN": 1.28}, "reaction_energy_eV": {"HSE06": -0.61, "HISS": -0.61, "r²SCAN": -0.71}, "eV over the neutral dangling bond alone, H₂ in the gas and an electron at the conduction edge of Ge": {"start": {"HSE06": 0.42, "HISS": 0.3, "r²SCAN": 0.72}, "top": {"HSE06": 1.2, "HISS": 1.23, "r²SCAN": 1.29}, "end": {"HSE06": -0.19, "HISS": -0.31, "r²SCAN": 0.01}}, "agreement_of_the_functionals": {"spread_of_the_barrier": "0.36 eV, or 46% of HSE06's barrier", "all_give_the_reaction_energy_one_sign": true}, "paths": {"HSE06": {"distance_along_it_angstrom": [0.0, 0.75, 1.37, 2.08, 2.92, 3.76, 4.59], "uncorrected_energy_eV": [0.0, 0.04, 0.16, 0.78, -0.34, -0.54, -0.57], "lengths_angstrom": {"Ge2–H217": [1.57, 1.56, 1.57, 1.77, 2.41, 2.65, 2.65], "Ge3–H216": [1.52, 1.52, 1.53, 1.67, 2.11, 2.26, 2.28], "Ge11–H217": [2.91, 2.91, 2.91, 2.84, 3.04, 3.3, 3.3], "O102–Hf162": [2.4, 2.39, 2.44, 2.46, 2.62, 2.84, 2.88], "O103–Hf199": [2.52, 2.49, 2.58, 2.6, 2.68, 3.08, 3.48], "O111–Hf160": [2.98, 2.94, 2.89, 2.89, 2.89, 2.77, 2.58], "O115–Hf197": [2.91, 2.58, 2.47, 2.47, 2.47, 2.46, 2.46], "Hf123–O178": [2.97, 2.96, 2.95, 2.96, 2.96, 2.82, 2.43], "O130–Hf197": [2.51, 2.81, 2.93, 2.94, 2.94, 2.97, 3.0], "Hf131–O143": [2.63, 2.84, 2.92, 2.92, 2.92, 2.95, 2.97], "Hf145–O151": [2.29, 2.71, 2.9, 2.9, 2.9, 2.9, 2.93], "O151–Hf166": [2.99, 2.51, 2.35, 2.34, 2.35, 2.35, 2.33], "O176–Hf199": [2.94, 2.98, 2.94, 2.94, 2.94, 2.7, 2.35], "H216–H217": [2.5, 2.52, 1.98, 1.15, 0.75, 0.75, 0.75]}}, "r²SCAN": {"distance_along_it_angstrom": [0.0, 0.74, 1.57, 2.75, 3.53, 4.26, 5.07], "uncorrected_energy_eV": [0.0, -0.01, -0.06, 0.6, -0.35, -0.6, -0.65], "lengths_angstrom": {"Ge2–H217": [1.55, 1.56, 1.56, 1.75, 2.35, 2.65, 2.66], "Ge3–H216": [1.52, 1.52, 1.52, 1.66, 2.06, 2.24, 2.27], "Ge11–H217": [2.92, 2.94, 2.92, 2.85, 3.02, 3.31, 3.31], "O103–Hf199": [2.56, 2.62, 2.56, 2.66, 2.74, 3.03, 3.44], "Hf119–O125": [2.61, 2.83, 2.99, 3.0, 3.0, 3.03, 3.07], "Hf119–O148": [2.67, 2.96, 3.24, 3.25, 3.25, 3.24, 3.15], "Hf119–O190": [2.58, 3.01, 3.33, 3.35, 3.35, 3.36, 3.3], "Hf123–O178": [2.95, 2.91, 2.94, 2.94, 2.94, 2.83, 2.43], "Hf128–O196": [2.6, 2.84, 3.01, 3.02, 3.01, 3.02, 3.06], "O150–Hf202": [2.42, 2.62, 2.93, 2.95, 2.94, 2.97, 3.02], "O151–Hf177": [2.28, 2.51, 2.9, 2.93, 2.93, 2.96, 2.95], "H216–H217": [2.53, 2.5, 2.52, 1.16, 0.76, 0.75, 0.75]}}}, "hydrogen's_vibrations_in_r²SCAN": {"moving_atoms_with_all_others_held": ["H216", "H217"], "harmonic_modes_per_cm": {"start": [538, 695, 747, 874, 1969, 2158], "top": ["1023i", 727, 913, 950, 1176, 1545], "end": [397, 472, 522, 610, 671, 4259]}, "zero_point_energy_to_add_eV": {"barrier": {"H": -0.104, "D": -0.073}, "reverse_barrier": {"H": -0.101, "D": -0.071}, "reaction_energy": {"H": -0.003, "D": -0.002}}}, "rates": {"about": "Estimates as (kT/h) exp(−barrier/kT), with any zero-point term above, and with no entropy or tunnelling. They are for atoms that already lie as at that end, so the supply of a reactant isn't in them. A barrier under 0.15 eV has none, nor has a path with no top between its ends, or an end that is held or that lies over a dip. The isotope ratio is from the harmonic partition functions of the modes above. An error of 0.1 eV is a factor of 18 at 125 °C, and of 6 at 400 °C.", "forward at 125 °C": {"log10_per_second": {"HSE06": 4.4, "HISS": 2.5, "r²SCAN": 7.0}, "spread_in_decades": 4.5, "rate_over_that_with_D_for_every_moving_H": 2.8}, "forward at 400 °C": {"log10_per_second": {"HSE06": 8.1, "HISS": 7.0, "r²SCAN": 9.7}, "spread_in_decades": 2.7, "rate_over_that_with_D_for_every_moving_H": 2.0}, "reverse at 125 °C": {"log10_per_second": {"HSE06": -3.4, "HISS": -5.3, "r²SCAN": -2.0}, "spread_in_decades": 3.3, "rate_over_that_with_D_for_every_moving_H": 3.6}, "reverse at 400 °C": {"log10_per_second": {"HSE06": 3.5, "HISS": 2.4, "r²SCAN": 4.3}, "spread_in_decades": 1.9, "rate_over_that_with_D_for_every_moving_H": 2.6}}, "electrons_in_HSE06": {"gap of Ge, eV": 0.67, "start": {"iao_charges": {"H216": -0.01, "H217": -0.16, "Ge3": 0.5, "Ge2": 0.85, "Ge11": -0.11}}, "top": {"iao_charges": {"H216": 0.05, "H217": -0.14, "Ge3": 0.4, "Ge2": 0.86, "Ge11": -0.15}, "localised orbitals over the valence edge of Ge": [{"eV": -0.18, "spin": "both", "filling": 1.0, "largest_shares": {"Ge11": 0.14, "Ge10": 0.1, "Ge3": 0.1, "H217": 0.09}}]}, "end": {"iao_charges": {"H216": 0.0, "H217": 0.02, "Ge3": 0.35, "Ge2": 0.89, "Ge11": -0.13}, "localised orbitals over the valence edge of Ge": [{"eV": -0.27, "spin": "both", "filling": 1.0, "largest_shares": {"Ge3": 0.19, "Ge16": 0.1, "Ge11": 0.05, "Ge24": 0.03}}]}}, "ends_in_HSE06": {"start": [{"atom": "H216", "bonds_angstrom": {"Ge3": 1.519}}, {"atom": "H217", "bonds_angstrom": {"Ge2": 1.566}}, {"atom": "Ge3", "bonds_angstrom": {"H216": 1.519, "O100": 1.886, "Ge11": 2.463, "Ge16": 2.469}, "bond_angles_degrees": [98.4, 105.6, 110.4, 111.9, 113.5, 115.6]}, {"atom": "Ge2", "bonds_angstrom": {"H217": 1.566, "O104": 1.754, "O102": 1.935, "Ge11": 2.472, "Ge10": 2.644}}, {"atom": "Ge11", "bonds_angstrom": {"Ge17": 2.421, "Ge20": 2.448, "Ge3": 2.463, "Ge2": 2.472}, "bond_angles_degrees": [93.5, 106.7, 109.7, 112.6, 114.1, 118.8]}], "end": [{"atom": "H216", "bonds_angstrom": {"H217": 0.749}}, {"atom": "H217", "bonds_angstrom": {"H216": 0.749}}, {"atom": "Ge3", "bonds_angstrom": {"O100": 2.059, "Ge16": 2.584, "Ge11": 2.61}, "bond_angles_degrees": [92.4, 95.1, 107.4]}, {"atom": "Ge2", "bonds_angstrom": {"O104": 1.738, "O102": 1.818, "Ge10": 2.428, "Ge11": 2.452}, "bond_angles_degrees": [100.7, 107.9, 107.9, 108.3, 110.8, 121.0]}, {"atom": "Ge11", "bonds_angstrom": {"Ge2": 2.452, "Ge17": 2.452, "Ge20": 2.463, "Ge3": 2.61}, "bond_angles_degrees": [100.7, 102.7, 104.9, 106.1, 116.4, 122.9]}]}, "near_atoms_in_HSE06_angstrom": {"start": {"H217": [-0.09, 0.34, -0.02], "H216": [-0.86, -2.03, 0.04], "Ge2": [1.03, 0.89, 0.93], "O104": [2.42, 0.04, 0.27], "Ge3": [-1.54, -1.59, 1.32], "O102": [0.46, 2.66, 0.43], "O213": [-0.81, 1.38, -2.03], "O100": [-2.64, -0.24, 0.6], "Ge11": [0.06, -0.43, 2.79], "O168": [1.03, -2.36, -1.23], "O161": [1.27, -0.07, -2.72], "Hf182": [2.5, -1.04, -1.43], "Hf185": [-2.67, 0.67, -1.39], "O114": [-2.12, -0.82, -2.61], "Hf147": [-0.52, -0.02, -3.66], "Hf162": [-0.1, 3.27, -1.82], "Ge1": [-0.94, 3.55, 1.2], "O206": [1.87, 2.88, -2.12], "O103": [-1.62, 3.82, -0.41], "Ge6": [-3.82, 0.9, 1.49], "Ge10": [2.68, 2.23, 2.5], "Hf149": [0.3, -4.14, -1.64], "O209": [-1.51, -4.22, -0.97], "Ge17": [-1.24, 0.93, 4.31], "O178": [-3.1, 2.35, -2.36], "Ge20": [1.52, -1.93, 4.06], "Ge16": [-2.85, -3.33, 2.49], "O106": [1.34, -5.01, -0.13], "Hf199": [-4.02, 3.74, -1.17], "Hf131": [-1.59, -3.13, -5.09], "Hf123": [5.58, 1.27, -3.08], "O111": [3.61, -5.11, -2.14], "Hf166": [-0.25, 2.27, -6.31], "O176": [-5.21, -5.2, -2.36], "O151": [-2.71, 1.18, -7.61], "O143": [0.28, -4.55, -6.27], "Hf160": [5.65, -5.31, -4.3], "O115": [-0.63, 2.75, -8.39], "Hf197": [-0.08, 5.57, -7.91], "O130": [1.9, -4.31, -8.31], "Hf145": [-4.21, 0.04, -8.91]}, "top, those over 0.1 Å from the start": {"H217": [0.0, 0.0, 0.0], "H216": [-0.46, -1.05, -0.03], "Ge2": [1.11, 0.87, 1.07], "Ge3": [-1.49, -1.62, 1.15], "O102": [0.37, 2.5, 0.46], "Ge11": [-0.03, -0.5, 2.8], "Hf166": [-0.39, 2.16, -6.35], "O151": [-2.37, 1.34, -7.29], "O143": [0.35, -4.73, -6.4], "O115": [-0.61, 2.96, -8.42], "Hf197": [-0.15, 5.34, -7.93], "O130": [2.13, -4.21, -8.38], "Hf145": [-4.24, -0.06, -9.01]}, "end, those over 0.1 Å from the start": {"H217": [-0.19, 0.31, -0.53], "H216": [-0.15, -0.44, -0.52], "Ge2": [1.42, 0.95, 1.48], "Ge3": [-1.54, -1.71, 0.77], "O102": [0.38, 2.21, 0.68], "O213": [-1.07, 1.59, -2.09], "O100": [-2.73, -0.05, 0.49], "Ge11": [-0.07, -0.63, 2.63], "O161": [1.21, 0.04, -2.66], "Hf185": [-2.87, 0.8, -1.42], "O114": [-2.22, -0.71, -2.59], "Hf162": [-0.09, 3.38, -1.91], "Ge1": [-0.78, 3.44, 1.29], "O103": [-1.16, 4.0, -0.32], "Ge6": [-3.88, 1.06, 1.41], "Ge10": [2.94, 2.37, 2.74], "Ge17": [-1.21, 0.87, 4.19], "O178": [-3.68, 2.38, -2.43], "Ge16": [-2.74, -3.25, 2.46], "O106": [1.52, -4.93, -0.21], "Hf199": [-4.5, 3.96, -1.31], "Hf131": [-1.65, -3.04, -5.04], "O111": [3.74, -5.07, -2.41], "Hf166": [-0.39, 2.18, -6.38], "O176": [-5.18, -5.34, -2.23], "O151": [-2.36, 1.35, -7.32], "O143": [0.37, -4.72, -6.44], "Hf160": [5.57, -5.29, -4.22], "O115": [-0.62, 2.97, -8.44], "Hf197": [-0.17, 5.34, -7.95], "O130": [2.16, -4.17, -8.4], "Hf145": [-4.26, -0.07, -9.04]}}, "run_times": ["r²SCAN relaxation in our DFT code (215 atoms): 202 s on 16 vCPUs (AMD EPYC).", "r²SCAN single point with a search for lower states in our DFT code, 5 runs (214 to 216 atoms): 225 to 364 s each on 32 vCPUs (AMD EPYC, Intel Xeon).", "sketches of the reaction's routes from a model of springs: 3 s on 2 vCPUs (AMD EPYC).", "searches for saddles and their ends with a learned potential, and not DFT (216 atoms): 94 s on one shared H100.", "r²SCAN single point in our DFT code, 2 runs (216 atoms): 118 to 221 s each on 16 vCPUs (AMD EPYC 9755, Intel Xeon).", "r²SCAN relaxation of a reaction's end in our DFT code, 5 runs (214 to 216 atoms): 351 to 533 s each on 16 vCPUs (AMD EPYC, Intel Xeon).", "r²SCAN elastic band in our DFT code (216 atoms): 2,021 s on 32 vCPUs (Intel Xeon).", "HSE06 relaxation in our DFT code (215 atoms): 27 s on one H200.", "HSE06 single point with a search for lower states in our DFT code, 2 runs (214 to 215 atoms): 54 to 64 s each on one H200.", "HSE06 relaxation of a reaction's end in our DFT code, 2 runs (216 atoms): 26 to 37 s each on one H100.", "HSE06 elastic band in our DFT code (216 atoms): 142 s on one H100.", "HSE06 single point with a search for lower states in our DFT code, 3 runs (216 atoms): 68 s each on one H100.", "HSE06 relaxation of a reaction's end in our DFT code (214 atoms): 33 s on one H200.", "HISS single point with a search for lower states in our DFT code, 3 runs (216 atoms): 85 to 88 s each on one H100.", "HISS single point with a search for lower states in our DFT code, 2 runs (214 to 215 atoms): 70 to 97 s each on one H200.", "r²SCAN displacements of hydrogen in our DFT code, 3 runs (216 atoms): 595 to 858 s each on 16 vCPUs (AMD EPYC, Intel Xeon)."]}